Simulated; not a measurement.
{"formula": "Cd7ZnTe8", "space_group": "F-43m", "property": "point defect", "of": {"defect": "N on Te's site", "site": ["Te", "16e", 0.8749, 0.8749, 0.8749]}, "method": {"name": "r²SCAN+rVV10 supercell at one k-point, searched from several starting structures in PBEsol, corrected for its size, and set against HSE06's band edges", "program": "VASP 6.6.1, with our DFT code for the band edges and the permittivity, and pydefect 0.10.1 for the correction", "known_error": "Twenty-four acceptors' levels were 0.26 eV from measured ones on average, and mostly too deep; formation energies were 0.5 eV off for Schottky and Frenkel pairs, nearly all in halides, and a like calculation of neutral oxygen vacancies was 0.8 eV off."}, "notes": ["N₂ is taken as no richer than at 1000 K and 1 bar, and all else is at 0 K.", "Only the nearest neighbours are listed, so longer bonds may be left out.", "The remaining notes are on the crystal's structure and ground state.", "Without spin–orbit coupling, a narrow gap in r²SCAN+rVV10 of a compound of Sb, Te, Hg or Tl can be too wide as well as too narrow.", "With spin–orbit coupling a gap in r²SCAN+rVV10 is usually too narrow, so it needn't be nearer the real one than the gap without."], "caution": "Some of these results are doubtful; see the notes after them.", "values": {"host_band_gap_eV": 1.61, "stable_charges": [0, -1], "transition_levels": [{"charges": "0/-1", "above_valence_band_eV": 0.08, "below_conduction_band_eV": 1.53, "kind": "shallow acceptor"}], "formation_energy_with_fermi_level_at_valence_band_top_eV": {"+1": 4.05, "0": 3.37, "-1": 3.45}, "formation_energy_with_fermi_level_in_mid_gap_eV": 2.65, "growth_for_these_energies": {"favours_the_defect": "most", "chemical_potentials_from_elements_at_0_K_eV": {"N": -1.03, "Te": -1.03}, "in_equilibrium_with": ["the phases into which the crystal would decompose, in its place", "elemental Cd", "N₂ gas at 1000 K and 1 bar", "solid ZnTe from the Materials Project"]}}, "structure": {"cell": {"a": 12.924}, "sites": [["Cd", "4a", 0, 0, 0], ["Cd", "24g", 0.0015, 0.25, 0.25], ["Zn", "4b", 0.5, 0.5, 0.5], ["Te", "16e", 0.3804, 0.3804, 0.3804], ["Te", "16e", 0.8749, 0.8749, 0.8749]], "relaxed_in": "r²SCAN+rVV10", "starting_structure": "an ordered model of a disordered alloy, made by putting other elements into a structure from the Materials Project or the Crystallography Open Database and relaxing it with the learned potential PET-OMat"}, "ground_state": {"method": "r²SCAN+rVV10", "program": "our DFT code", "energy_above_hull_meV_per_atom": 7, "magnetic_order": "none"}, "notes_on_the_results": {"notes": ["Charges from +3 to −1 were calculated, in a supercell of 64 atoms whose images lie 12.9 Å apart. There, at one mean-value k-point, away from Γ, VASP relaxed 14 defect structures with PBEsol, and then, with r²SCAN+rVV10, the best at each charge that the defect held. A relaxation stops, often at its first step in the second functional, once it is predicted to gain under 4 meV more in the first or 8 meV in the second, and that gain is counted. One that runs out of steps may have up to 50 meV left. The size correction (after Kumagai and Oba) uses a static permittivity of 10.5. Of two sites it is on the one that is lowest at a charge of −1, by 0.12 eV in PBEsol. Its other charges were started only there, and on another site its levels may differ.", "Aligned by the mean electrostatic potential, HSE06's valence-band top lies 0.22 eV below r²SCAN+rVV10's, and its conduction-band bottom 0.19 eV above r²SCAN+rVV10's, whose gap is 1.19 eV with the supercell's settings. These values leave out spin–orbit coupling, which narrows the ground state's gap by 0.26 eV. Unless it is said below, a deep level stays put while those edges move, so its depth changes by that edge's shift.", "The level (0/−1) is shallow: no deeper state of its hole was found by a search that began in PBEsol, and a hydrogen-like model with a calculated band mass of 0.64 free-electron masses binds it by roughly 0.078 eV. No positive state was found to be stable in the gap (though the crossing (+1/−1) lies only 0.30 eV inside the valence band).", "At a charge of −1, it has 4 Cd at 2.19 Å, where Te had 4 Cd at 2.81 Å.", "At a charge of +1 it or the atoms near it can rearrange, but the best such structure that was found misses being stable by 0.68 eV where it comes nearest: it has 1 Te at 2.17 Å and 3 Cd at 2.26 Å, where Te had 4 Cd at 2.81 Å, and lies 1.4 Å off the site, and one Te atom has moved 1.1 Å towards the defect's site.", "These energies put the crystal 7 meV per atom above its competing phases of other formulas, which is within the functional's error, so it is taken as level with them, which narrows the chemical potentials' range or fixes them.", "With the Fermi level at the valence-band top, the formation energy is 5.02 eV at a charge of +3 and 4.44 eV at +2. By these runs those charges are never stable, and in a larger cell the defect may not keep them.", "The remaining notes are on the crystal's structure and ground state.", "The ground state's band edges weren't searched for again with spin–orbit coupling, so its gap with that may be too wide."]}, "run_times": {"this_property": ["Our DFT code, r²SCAN single point, 2 runs (16 atoms): 9 s (16 k-points) and 15 s (4×4×4 k-mesh) on 4 vCPUs (AMD EPYC).", "Our DFT code, r²SCAN single point with band energies, 3 runs (16 atoms): from 8 s (16 k-points, bands at 2 k-points) to 26 s (16 k-points, bands at 22 k-points) on 4 vCPUs (AMD EPYC), summing to 53 s.", "Our DFT code, HSE06 single point (16 atoms, 3×3×3 k-mesh): 67 s on 16 vCPUs (AMD EPYC).", "Our DFT code, r²SCAN DFPT Γ-point phonons, permittivity and Born charges with their ground state (16 atoms, 4×4×4 k-mesh, 4×4×4 k-mesh for the density and further k-points of its own for the field's response): 3.0 min on 16 vCPUs (AMD EPYC).", "pydefect, finite-size charge corrections, 15 runs: 2 to 3 s each on 4 vCPUs, summing to 35 s.", "Its runs, timed or not, include those on the perfect crystal, and any on an element, but not those behind its hull of competing phases."]}}